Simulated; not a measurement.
{"formula": "La2Ag6Zn3", "space_group": "P-62m", "property": "relaxed structure and formation energy", "method": {"name": "r²SCAN", "program": "dft", "known_error": "On alloys and other crystals with few anions or none in our tests, it missed measured formation enthalpies by 0.05 eV per atom and volumes by 1.5% on average. Its competing phases and elements may have used any of our builds. Put on one zero, their energies agreed within 0.13 meV per atom in nine of ten, but about one magnetic run in fifty ended in another state."}, "notes": ["A learned potential took the relaxation's first steps, and DFT finished it. No distortion of lower symmetry was looked for, except any that an order of spins or orbitals brings, so the crystal may be unstable against one.", "The hull is built from a list of measured and predicted phases of these elements, in the same method. Most of those were relaxed by a learned potential and then loosely by DFT, which in a few left the potential's cell as it was.", "In our tests the cohesive energies of 22 transition metals missed by 0.4 eV per atom on average, and a compound carries its elements' errors in proportion.", "The states at the Fermi level are averaged over about 0.1 eV.", "A label such as Ag1 counts that element's sites, in the structure's order.", "The formation energy is relative to double hcp La, fcc Ag and hcp Zn.", "Our list of phases has no other structure of this formula, so none was compared."], "values": {"formation_energy_eV_per_atom": -0.199, "energy_above_hull_meV_per_atom": 69, "cohesive_energy_eV_per_atom": 2.88, "band_gap_eV": 0.0, "states_at_fermi_level_per_eV_per_atom": 0.57, "unenhanced_sommerfeld_coefficient_mJ_per_K2_per_mol_of_atoms": 1.33, "density_g_per_cm3": 8.0, "volume_Å3_per_atom": 21.16, "magnetic_order": "none", "dimensions_of_bonding": 3, "is_polar": false, "nearest_neighbours_Å": {"Ag–Zn": 2.61, "La–Ag": 3.25}, "neighbours": {"La": "9 Ag (3 at 3.25 and 6 at 3.58 Å) and 6 Zn at 3.27 Å", "Ag1": "2 Zn at 2.61 Å, 6 Ag (2 at 2.78 and 4 at 2.94 Å) and 2 La at 3.25 Å", "Ag2": "3 Zn (1 at 2.62 and 2 at 2.71 Å), 4 Ag at 2.94 Å and 4 La at 3.58 Å", "Zn": "5 Ag (2 at 2.61, 1 at 2.62 and 2 at 2.71 Å) and 4 La at 3.27 Å"}, "lowest_mixture_of_other_formulas": [{"formula": "La14Ag51", "space_group": "P-6", "share_of_atoms": 0.577, "formation_energy_eV_per_atom": -0.253, "structure_is_from": "the Materials Project"}, {"formula": "LaAg2Zn3", "space_group": "P6/mmm", "share_of_atoms": 0.213, "formation_energy_eV_per_atom": -0.294, "structure_is_from": "OQMD"}, {"formula": "La2Ag2Zn15", "space_group": "R-3m", "share_of_atoms": 0.211, "formation_energy_eV_per_atom": -0.282, "structure_is_from": "Alexandria"}], "energy_above_that_mixture_meV_per_atom": 69}, "structure": {"cell": {"a": 7.852, "c": 4.36}, "sites": [["La", "2c", "1/3", "2/3", 0], ["Ag", "3f", 0.2042, 0, 0], ["Ag", "3g", 0.719, 0, 0.5], ["Zn", "3g", 0.3858, 0, 0.5]], "relaxed_in": "r²SCAN", "before_relaxation": {"source": "a calculated one from the Alexandria database", "space_group": "P-62m", "cell": {"a": 7.9, "c": 4.42}, "sites": [["La", "2c", "1/3", "2/3", 0], ["Ag", "3f", 0.2061, 0, 0], ["Ag", "3g", 0.7202, 0, 0.5], ["Zn", "3g", 0.3878, 0, 0.5]]}}, "notes_on_the_results": {"notes": ["No lower state came from starting with parallel or opposed spins."]}, "run_times": {"relaxation_and_ground_state": ["The learned potential PET-MAD, first guess at the structure, which DFT may not use (11 atoms): 10 s on 4 vCPUs (AMD EPYC).", "r²SCAN single point, 8 runs (11 atoms): from 15 s (288 k-points, light settings) to 51 s (200 k-points, spin-polarised, light settings) on 4 vCPUs (Intel Xeon), summing to 4.6 min.", "r²SCAN single point, 3 runs (22 atoms, spin-polarised, light settings): from 11 s (100 k-points) to 76 s (144 k-points) on 16 vCPUs, summing to 1.7 min.", "r²SCAN relaxation (11 atoms, 225 k-points, 5 steps): 16 s on 16 vCPUs (Intel Xeon).", "r²SCAN single point with band energies (11 atoms, 225 k-points, bands at 116 k-points): 14 s on 16 vCPUs (Intel Xeon).", "Together these used 54 vCPU-minutes."]}}